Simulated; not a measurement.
{"formula": "BiOI", "space_group": "P4/nmm", "property": "the electronic and static permittivities, Born charges and optical vibrations at Γ", "method": {"name": "a repeat of the dielectric response, starting from the crystal as relaxed in r²SCAN+rVV10", "program": "VASP 6.6.1", "run_in": "r²SCAN+rVV10", "the_first_calculation_was_run_in": "r²SCAN+rVV10", "as_run": ["VASP calculated the response to a field from finite fields, and the vibrations at Γ from displacements in r²SCAN+rVV10, for the crystal as our DFT code relaxed it."], "by_quantity": ["birefringence: r²SCAN+rVV10, of the electrons alone, at long wavelengths; in size", "refractive index: r²SCAN+rVV10, of the electrons alone, at long wavelengths"], "the_first_calculation_in_general": "Perturbation theory gives the electronic permittivity and, except in most magnets, the Born charges. Where it can't take the ground state's functional, another stands in. Harmonic vibrations give the ions' part. Against measurements, r²SCAN's electronic permittivity was typically 5% off (HSE06's 2%), at worst 31% high or 66% low, and the top frequency 3%. Across 120 crystals, r²SCAN's static permittivity was typically 4% off below 20, and 21% above. Our DFT code gives the electrons' response and force constants. A repeat uses VASP. Our own scripts take slopes where runs give only forces or Berry phases, impose symmetry and sum rules, find the modes, and apply Gonze and Lee's formulas.", "caveats": ["VASP's response to a field is on a fixed k-mesh, and unlike our DFT code's has no test of its own error."]}, "notes": ["VASP calculated the response to a field from finite fields, and the vibrations at Γ from displacements in r²SCAN+rVV10, for the crystal as our DFT code relaxed it.", "VASP's response to a field is on a fixed k-mesh, and unlike our DFT code's has no test of its own error. We set its finite fields up to 2.5 times as strong as those from which VASP warns of tunnelling."], "values": {"electronic_permittivity": 7.04, "static_permittivity": 51.6, "refractive_index": 2.654, "birefringence": 0.441, "lowest_optical_vibration_at_Γ_in_cm⁻¹": 48, "highest_vibration_at_Γ_without_the_longitudinal_shift_in_cm⁻¹": 449, "highest_vibration_at_Γ_with_the_longitudinal_shift_in_cm⁻¹": 498}, "structure": {"origin_choice": 2, "cell": {"a": 3.99, "c": 9.239}, "sites": [["Bi", "2c", 0.25, 0.25, 0.1319], ["O", "2a", 0.75, 0.25, 0], ["I", "2c", 0.25, 0.25, 0.6689]], "relaxed_in": "r²SCAN+rVV10", "starting_structure": "a measured one from the Crystallography Open Database"}, "notes_on_the_results": {"notes": ["Electronic permittivity ε∞, with the ions held: 7.80 in the plane of a and b and 5.53 along c, with a mean of 7.04. Well below the gap and above the vibrations, the mean gives a refractive index of 2.654, and the birefringence is 0.441, with the lower index for a field along c.", "Born charges in e, as means over directions: Bi +5.11 (principal values +3.33, +6.01 and +6.01), O −3.37 (principal values −3.89, −3.89 and −2.33), I −1.75 (principal values −2.12, −2.12 and −0.99).", "Static permittivity, with the ions free and the cell held: 73.2 in the plane of a and b and 8.44 along c, with a mean of 51.6. Of the 44.6 that the ions add to the mean, 36.8 comes from the vibration at 48 cm⁻¹ (kinetic energy 62% I and 38% Bi) and 6.87 from that at 250 cm⁻¹ (95% O). The polar vibrations' mean frequency, weighted by what each adds and taken over inverse squares, is 52 cm⁻¹.", "Optical vibrations at Γ, without the longitudinal shift, in cm⁻¹: 48* (×2), 60 (×2), 66 (×2), 90, 96*, 155, 250* (×2), 367, 405 (×2), 449*. Those marked * are infrared-active. The lowest one's kinetic energy is 62% I and 38% Bi, and the highest one's 95% O. With the field that a long polar wave brings, the highest frequency in any direction is 498 cm⁻¹."]}, "run_times": {"this_calculation": ["VASP, r²SCAN+rVV10 finite-field permittivity and Born charges with their ground state (6 atoms, 147 k-points): 39 min on 16 vCPUs (Intel Xeon).", "VASP, r²SCAN+rVV10 forces in one displaced cell for Γ phonons, 8 runs (6 atoms, 100 k-points): 46 to 89 s each on 16 vCPUs, summing to 8.8 min.", "Together these used 13 vCPU-hours."]}}